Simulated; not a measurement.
{"formula": "Sc2Si2O7", "space_group": "C2/m", "property": "core-level shift in X-ray photoemission", "of": {"line": "Si 2p", "reference": "silicon, in space group 227"}, "method": {"name": "r²SCAN without spin–orbit coupling, with a core electron taken out of one atom in a supercell of 55 atoms, and the valence electrons relaxed (ΔSCF). Our own script subtracts the reference crystal's result", "program": "VASP 6.6.1, with our DFT code and pydefect 0.10.1 for a charged supercell's images", "known_error": "In our tests on 16 lines of oxides with a gap, 11 shifts were 0.4 to 1.5 eV above the measured ones, by 1.1 on average, and the others, which were Ti's and those of the narrow-gap Bi₂O₂Se, were up to 0.8 below them."}, "notes": ["The hole leaves the supercell charged. The screening part includes a correction of +0.72 eV for its periodic images, with the electrons' permittivity of 3.2 to 3.5 that our DFT code gives in r²SCAN.", "Where Si is bonded to oxygen or fluorine, as here, its line is less sure than usual. In our tests on oxides, a second code's shifts differed from VASP's by 0.3 to 0.5 eV.", "Counted from the valence band's top, as the known error's measurements of such crystals are too, a shift tells as much of that top as of the atom's charge. Counted from the Fermi level, as most spectra are, the line would lie higher by up to that top's real distance from the conduction band. The top is r²SCAN's, whose error differs between kinds of state, so a small shift between two crystals with unlike tops may be the functional's.", "The reference is counted from its valence band's top, so the shift is higher than it would be from its Fermi level, by up to its gap. The reference's hole is corrected for its periodic images, and that is subtracted with it.", "A positive shift is a higher binding energy than the reference's. The initial-state part is from the level's depth in the ground state, and the screening part is positive where the hole is screened less well than in the reference. Satellites, vibrations and surfaces are left out.", "The level's depth is from the crystal's own cell, and the screening part from two runs of the supercell with the same settings, with the hole and without. There the hole's atom is a species of its own, and the others may have softer PAW files.", "The reference was calculated at its measured structure.", "The remaining notes are on the crystal's structure and ground state.", "The gap in r²SCAN is typically 20 to 30% too narrow, by our tests."], "structure": {"cell": {"a": 6.514, "b": 8.5, "c": 4.688, "beta": 102.81}, "sites": [["Sc", "4g", 0, 0.3097, 0], ["Si", "4i", 0.2239, 0, 0.408], ["O", "2c", 0, 0, 0.5], ["O", "4i", 0.3939, 0, 0.7204], ["O", "8j", 0.2359, 0.1575, 0.2131]], "relaxed_in": "r²SCAN", "starting_structure": "a measured one from the Crystallography Open Database"}, "values": {"binding_energy_from_the_valence_band_top_eV": 99.29, "binding_energy_shift_eV": 0.5, "initial_state_part_eV": -1.67, "screening_part_eV": 2.16, "counted_from": "the valence band's top", "reference_counted_from": "the valence band's top"}, "ground_state": {"method": "r²SCAN", "program": "our DFT code", "energy_above_hull_meV_per_atom": 0, "magnetic_order": "none"}, "run_times": {"this_property": ["Our DFT code, r²SCAN DFPT permittivity and Born charges with their ground state (11 atoms, 80 k-points, 80-point k-mesh for the density and further k-points of its own for the field's response): 6 s on 16 vCPUs (AMD EPYC).", "Our DFT code, r²SCAN DFPT permittivity and Born charges with their ground state (2 atoms, 9×9×9 k-mesh, 9×9×9 k-mesh for the density and further k-points of its own for the field's response): 3 s on 4 vCPUs (AMD EPYC).", "pydefect, image-charge correction, 2 runs: 1 to 2 s each on 4 vCPUs (AMD EPYC).", "Its runs, timed or not, include those on its reference."]}}